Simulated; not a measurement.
{"formula": "Ba3P2S8", "space_group": "P2_1/c", "property": "Bader charges", "method": {"name": "r²SCAN+rVV10, with Bader's analysis of the density", "program": "our DFT code", "known_error": "In our tests on over 100 crystals, our DFT code's and VASP's mean charges of an element differed by 0.01 e in the median, and by about 0.3 e at most, in perchlorates, where our DFT code's match a calculation with all the electrons."}, "notes": ["Sites are numbered by element in the order of the structure's list, and are given only where an element's atoms differ by 0.05 e or more.", "A Bader charge is not an oxidation state: in a salt it's usually smaller, and in an alloy it also counts how the atoms share the space.", "Our own script averages the atoms' charges, and gives any maximum of the density on a bond between two like atoms of a non-metal or metalloid to those atoms.", "The remaining notes are on the crystal's structure and ground state.", "The gap in r²SCAN+rVV10 is typically 20 to 30% too narrow, by our tests."], "structure": {"cell": {"a": 17.304, "b": 6.592, "c": 11.683, "beta": 90.25}, "sites": [["Ba", "4e", 0.0731, 0.009, 0.341], ["Ba", "4e", 0.2517, 0.0487, 0.0226], ["Ba", "4e", 0.427, 0.5121, 0.1698], ["P", "4e", 0.1398, 0.5357, 0.1613], ["P", "4e", 0.3607, 0.0181, 0.3291], ["S", "4e", 0.0791, 0.7261, 0.5939], ["S", "4e", 0.0918, 0.2263, 0.5969], ["S", "4e", 0.1188, 0.5341, 0.333], ["S", "4e", 0.2502, 0.5628, 0.1058], ["S", "4e", 0.2499, 0.1077, 0.3021], ["S", "4e", 0.3822, 0.7467, 0.4059], ["S", "4e", 0.4147, 0.0099, 0.1729], ["S", "4e", 0.415, 0.2365, 0.4246]], "relaxed_in": "r²SCAN+rVV10", "starting_structure": "a calculated one from the Materials Project"}, "values": {"mean_charges_e": {"Ba": 1.54, "P": 1.64, "S": -0.99}, "charges_of_unlike_sites_e": {"S1": -0.98, "S2": -0.99, "S3": -0.96, "S4": -1.0, "S5": -1.01, "S6": -0.96, "S7": -0.99, "S8": -0.98}, "mean_basin_volumes_Å3": {"Ba": 26.5, "P": 9.8, "S": 29.3}}, "ground_state": {"method": "r²SCAN+rVV10", "program": "our DFT code", "energy_above_hull_meV_per_atom": 0, "magnetic_order": "none"}, "run_times": {"this_property": ["Our DFT code, r²SCAN+rVV10 single point with Bader charges (52 atoms, 36 k-points): 54 s on 16 vCPUs (AMD EPYC)."]}}